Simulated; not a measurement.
{"formula": "LiCa2Fe2N3", "space_group": "C2/c", "property": "Bader charges", "method": {"name": "r²SCAN, with Bader's analysis of the density", "program": "our DFT code", "known_error": "In our tests on over 100 crystals, our DFT code's and VASP's mean charges of an element differed by 0.01 e in the median, and by about 0.3 e at most, in perchlorates, where our DFT code's match a calculation with all the electrons."}, "notes": ["Sites are numbered by element in the order of the structure's list, and are given only where an element's atoms differ by 0.05 e or more.", "A Bader charge is not an oxidation state: in a salt it's usually smaller, and in an alloy it also counts how the atoms share the space.", "Our own script averages the atoms' charges, and gives any maximum of the density on a bond between two like atoms of a non-metal or metalloid to those atoms.", "The remaining notes are on the crystal's structure and ground state.", "r²SCAN can choose the wrong magnetic order, or give one to a crystal that really has none."], "caution": "The crystal's structure or ground state is in some doubt; see the notes after the results.", "values": {"mean_charges_e": {"Li": 0.85, "Ca": 1.47, "Fe": 0.61, "N": -1.67}, "charges_of_unlike_sites_e": {"N1": -1.63, "N2": -1.69}, "mean_basin_volumes_Å3": {"Li": 3.3, "Ca": 13.1, "Fe": 15.5, "N": 16.2}}, "structure": {"cell": {"a": 6.281, "b": 10.994, "c": 6.323, "beta": 94.3}, "sites": [["Li", "4e", 0, 0.1841, 0.25], ["Ca", "8f", 0.2436, 0.0624, 0.9006], ["Fe", "8f", 0.1267, 0.2973, 0.6069], ["N", "4e", 0, 0.5782, 0.25], ["N", "8f", 0.1378, 0.1335, 0.527]], "relaxed_in": "r²SCAN", "starting_structure": "a calculated one from the Open Quantum Materials Database"}, "ground_state": {"method": "r²SCAN", "program": "our DFT code", "energy_above_hull_meV_per_atom": 0, "magnetic_order": "antiferromagnetic"}, "notes_on_the_results": {"notes": ["The remaining notes are on the crystal's structure and ground state.", "Without a U, the gap in r²SCAN of a compound with moments on an open d shell can be several times too narrow."]}, "run_times": {"this_property": ["Our DFT code, r²SCAN single point with Bader charges (16 atoms, 192 k-points, spin-polarised): 66 s on 16 vCPUs (Intel Xeon)."]}}